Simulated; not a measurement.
{"title": "ClF₃ breaking its Cl–F bond, on bare Cu₂O(111)", "sort": "an etchant's dissociation", "process": "chemical etching, by neutral molecules or atoms in a vacuum, with no ions, light or solvent", "equation": "the surface + ClF₃(g) → ClF (on 1 Cu) + F (on 1 Cu) + F (on 3 Cu), with the surface's Cu78–Cu90 and Cu80–Cu88 formed, and Cu77–Cu89 parted", "notation": "A star marks an atom that is bound to the rest of the solid, a dot a dangling bond, and (g) one molecule or atom in the gas.", "surface": "bare Cu₂O(111).", "molecules": ["ClF₃, chlorine trifluoride"], "series": [{"series": "A molecule breaks one of its bonds on a bare surface (the surface: bare Cu₂O(111))", "what_changes": "the etchant", "here": "ClF₃"}, {"series": "A molecule breaks one of its bonds on a bare surface (the etchant: ClF₃)", "what_changes": "the surface and its site", "here": "bare Cu₂O(111)"}], "method": {"slab": "The slab was cut from the bulk crystal, with 4 trilayers, of which the lowest 2 are held. Its back is bare and relaxed. For this record DFT relaxed all but the 48 held atoms of the slab's 96 (Cu₆₄O₃₂), in a periodic cell of 11.96 by 11.96 Å at 120° (1.24 nm²) that is 25 Å high. The cell's sides and the held atoms' places were set beforehand, with our DFT code, another plane-wave PAW code.", "dft": "Plane-wave PAW DFT in VASP 6.6.1, with a cutoff of 500 eV, the Γ point alone, Gaussian smearing of 0.01 eV and a dipole correction. Each gas is one molecule in a box, at the same cutoff. The PAW datasets are VASP's Cl_h, Cu_GW, F_GW_new and O_GW_new, whose projectors are applied in real space on slabs. Structures were converged on r²SCAN+rVV10's own forces, to 0.03 eV/Å unless a doubt says otherwise, by our optimiser, in which a learned potential only chooses the next point. Each energy is then a single point from a fresh start, with its total moment held at a whole number. Where a closed shell on a slab had orbitals that polarise easily, or a narrow gap, a start with opposed moments was tried too, and a triplet if that won, if the gap was narrow or, in r²SCAN+rVV10, if one atom had filled and empty levels close together. A molecule with a small gap was tried at other total moments. Other methods began from r²SCAN+rVV10's moments, and on a slab kept an open shell's total. The lowest state is given, and that search can miss a lower one. The values in HSE06-D3(BJ), rev-vdW-DF2 and RPBE are such single points on r²SCAN+rVV10's structures, and not those methods' own minima or saddles. RPBE has no dispersion term, so can put a state that dispersion binds, as it does a large adsorbed molecule, far too high. Short launches in RPBE start each run, seed its spins, and print the charges of r²SCAN+rVV10's orbitals, which they then hold still. Their energies and forces, of which VASP can warn, aren't used. HSE06's exact exchange is on VASP's coarser grid (PRECFOCK = Fast), which by an estimate puts about 1% of such cases off by 0.02 to 0.05 eV, or over 10% of a small value.", "search": "Paths were searched with the potential PET-MAD (PET-MAD-S 1.6, learned from r²SCAN without spin), with D3(BJ) added. From 4 choices of reacting atoms it relaxed 80 poses with the bonds half made, tried to climb from 16 of them to saddles, and drove the bonds from 10 other starts, and found 10 paths, repeats included. One of the lowest paths was then tried in DFT. A lower path, or another reaction altogether, may exist. Any barrier between the gas and the path's start wasn't searched for in DFT. Beside those counts, a second search from 29 new starts, with another learned potential, offered DFT two further paths. The lowest product was sought from poses of the whole gas, and then by 109 relaxations in another learned potential, with the fragments set down at random sites or as in like cases' products. DFT relaxed 4 of the forms that those searches gave. The times that are listed leave out those searches' runs on the potentials.", "zero_point_terms": "They are harmonic, from the vibrations of 12 atoms at and around the reacting bonds, with all the others held. DFT's are from central differences of 0.03 Å, which soften the turning of an X–H, so that a free H₂'s or HF's reads up to about 200i cm⁻¹. "}, "known_errors": ["This sort of step hasn't been checked against measurements. Where 17 saddles from the same search were set against experiments, mostly for small molecules on silicon and metals, r²SCAN+rVV10's energy from the gas was off by 0.38 eV on average (70% of their mean size), and too low in 16. These checks, and any counts of repeated searches, are from calculations in our DFT code, another code. The quickest 26 of 28 steps that were searched afresh in both codes had the same sort of outcome, though in one a search found only a part of the path. Their r²SCAN+rVV10 barriers and other energies differed by a mean 0.018 eV (under 2%), and by at most 0.05 eV but for two reaction energies (0.13 and 0.28 eV), whose searches probably found different products. The other 2 weren't compared.", "In a random 44 steps with a whole barrier, a harder search from another seed moved that by a mean 0.04 eV (3%), and lowered no highest saddle by over 0.05 eV, but in two it found only a barrier 0.3 or 0.5 eV (5 or 48%) higher. Of eight with a partial or stray path, it lowered one by 1.05 eV (75% of those barriers' mean). Of 11 with no barrier, it gave a saddle in one. ", "Energies are electronic ones, extrapolated to no smearing, with no zero-point, thermal or entropy terms and no spin–orbit coupling. They hold for this slab and coverage, and the slab's size wasn't varied for this case."], "doubts": ["Some of these results are doubtful; see the notes after them."], "reacting_bonds": {"mechanism_searched": "One Cl–F bond parts. The halves were drawn towards open atoms of the surface, but are free to end anywhere, or to part further.", "site_and_mechanism": "with F drawn to Cu and Cl to O", "bonds_to_break": ["F99–Cl97"], "pairs_that_the_search_drew_together": ["Cu77–F99", "O96–Cl97"]}, "outcome": "No barrier was found along this path. DFT followed it downhill to the reacted state. It starts 0.25 eV below the reactants apart, with the gas's nearest atom 3.2 Å from one of the surface's. The product's fragments have taken electrons from the slab's valence band, which all but closes its gap. Semilocal DFT tends to spread such holes out, and so probably puts this product too low. DFT also met a lower product, in which the slab has rebuilt, with its atoms moving by up to 1.3 Å, for a reaction energy of -5.39 eV in r²SCAN+rVV10. A separate search gave no usable product with just one of the gas's bonds parted. ", "values": [{"quantity": "barrier from the path's start to its end", "definition": "No saddle was found, in r²SCAN+rVV10. The other methods didn't test that.", "eV": {"r²SCAN+rVV10": 0.0}}, {"quantity": "reaction energy", "definition": "The energy of the path's end less that of the reactants apart. It's negative where the step releases energy. The product is the minimum in which this path ends, and may not be the lowest.", "eV": {"r²SCAN+rVV10": -4.65, "HSE06-D3(BJ)": -3.5, "rev-vdW-DF2": -3.86, "RPBE": -2.92}, "agreement": "The slab's 3 methods with dispersion agree on the sign, and span 1.15 eV, or 25% of r²SCAN+rVV10's value. RPBE, without dispersion, has the same sign as r²SCAN+rVV10.", "zero_point_term_to_add_eV": {"r²SCAN+rVV10": -0.01}}], "notes": ["HSE06-D3(BJ)'s values, and any that build on them, are less sure for the path's end, where r²SCAN+rVV10's gap is under 0.3 eV, since exact exchange on so few k-points can open a false gap."], "states": {"about": "All of these are r²SCAN+rVV10's, unless a key names another method. An atom's number is its place in the cell, and a bonded neighbour is any atom within about 1.3 times the sum of the covalent radii, which at a saddle can be a mere contact. Energies count from the surface before the step, with any arriving gas far away. An atom's moment is that within its Voronoi cell. A slab's gap and edges are those of the whole thin slab at its k-points, surface states and underside included, so they aren't the material's own. Where a molecule has no bound empty level, its LUMO is a state of its box. The dipole is the whole cell's, and is positive where its positive end is on top. Bader's charges are from VASP's smooth valence density, in basins that critic2 found, and in tests lay up to 0.23 e from those of our DFT code (about 6% of Si's, and 10% of H's). ", "in_order": [{"state": "the surface before the step", "is": "a minimum", "bonded_neighbours_Å": {"Cu77": "O69 1.91, Cu86 2.38, Cu58 2.46, Cu84 2.51, Cu89 2.66, Cu64 2.76", "O96": "Cu88 1.80, Cu84 1.80, Cu91 1.80"}, "bader_charges_e": {"Cu77": 0.31, "O96": -1.04}, "gap_eV": {"r²SCAN+rVV10": 0.88, "HSE06-D3(BJ)": 2.05}, "band_edges_from_the_vacuum_eV": {"r²SCAN+rVV10": {"highest_filled": -5.2, "lowest_empty": -4.31}, "HSE06-D3(BJ)": {"highest_filled": -5.84, "lowest_empty": -3.79}}, "dipole_e_Å": 0.02}, {"state": "the arriving gas", "is": "a molecule of ClF₃", "lengths_Å": {"F99–Cl97": 1.61}, "bonded_neighbours_Å": {"Cl97": "F99 1.61, F98 1.72, F100 1.72", "F99": "Cl97 1.61"}, "bader_charges_e": {"Cl97": 1.3, "F99": -0.36}, "homo_lumo_gap_eV": {"r²SCAN+rVV10": 3.45, "HSE06-D3(BJ)": 5.15}}, {"state": "the path's start", "is": "no minimum, but the point from which DFT's free relaxation began, as the potential's search placed it", "energy_eV": -0.25, "lengths_Å": {"F99–Cl97": 1.63, "Cu77–F99": 3.48, "O96–Cl97": 3.61}}, {"state": "the path's end", "is": "a minimum", "energy_eV": -4.65, "lengths_Å": {"F99–Cl97": 3.01, "Cu77–F99": 1.96, "O96–Cl97": 3.26}, "bonded_neighbours_Å": {"Cu77": "O69 1.92, F99 1.96, Cl97 2.25, Cu84 2.58, Cu86 2.71", "O96": "Cu88 1.78, Cu84 1.81, Cu91 1.81", "Cl97": "F98 1.72, Cu77 2.25", "F99": "Cu77 1.96, Cu81 2.08, Cu89 2.11"}, "bader_charges_e": {"Cu77": 0.85, "O96": -1.02, "Cl97": 0.37, "F99": -0.74, "sum over the atoms from the gas": -1.51}, "moments_muB": {"cell": 2.0, "Cu77": 0.33, "Cu89": 0.3, "Cu84": 0.11}, "gap_eV": {"r²SCAN+rVV10": 0.06, "HSE06-D3(BJ)": 0.69}, "dipole_e_Å": -0.45, "other_bonds_since_the_reactants": "Cu59–Cu87, Cu77–Cl97, Cu78–Cu90, Cu80–Cu88, Cu81–F99, Cu85–F100 and Cu89–F99 formed, and Cu58–Cu77, Cu77–Cu89, Cu78–Cu92, Cu80–Cu87 and Cl97–F100 parted"}]}, "structures": {"about": "Positions in Å of the reacting groups and the atoms that hold them, with the vacuum along +z. The minima and saddles are r²SCAN+rVV10's. The slab is periodic in its plane, so two bonded atoms may be printed a cell apart.", "the path's start": "Cu58 7.22 9.89 11.32; Cu64 4.26 9.82 11.39; O69 5.72 10.69 12.11; Cu77 6.07 9.40 13.48; Cu81 7.06 12.66 13.98; Cu84 4.44 7.55 13.96; Cu85 4.11 12.69 13.92; Cu86 7.44 7.50 13.94; Cu88 1.47 7.45 14.01; Cu89 8.63 9.97 13.89; Cu91 2.70 9.89 13.97; O96 2.94 8.25 14.68; Cl97 4.00 9.18 18.01; F98 5.08 7.92 18.46; F99 5.03 9.54 16.80; F100 3.00 10.48 17.47", "the path's end": "Cu58 7.19 9.87 11.51; Cu64 4.23 9.77 11.51; O69 5.68 10.62 12.28; Cu77 5.53 9.99 14.09; Cu81 7.06 13.10 14.22; Cu84 4.17 7.82 13.78; Cu85 4.02 12.68 14.25; Cu86 7.43 8.10 13.75; Cu88 1.09 7.38 13.95; Cu89 8.82 10.73 13.69; Cu91 2.49 9.98 13.95; O96 2.55 8.24 14.47; Cl97 5.15 9.23 16.18; F98 6.14 7.85 16.48; F99 7.03 11.09 14.74; F100 4.02 10.88 15.51"}, "notes_on_the_results": {"doubts": ["This is the stoichiometric face, whose singly bonded Cu have sunk sideways, 1.6 Å from their sites, and move easily. A face without them may be more stable, and wasn't tried.", "By the path's end, Cu59–Cu87 and Cu78–Cu90 formed, and Cl97–F100 parted too. The search didn't ask for that, and the energies include it.", "The total spin changes between the path's start and the path's end. The crossing between the spin states wasn't calculated, and may lie higher or slow the step."]}, "run_times": ["search for the step's paths with the learned potential PET-MAD and D3(BJ) (100 atoms): 1,940 s on 16 vCPUs (AMD EPYC).", "starts for a second search with the learned potential PET-MAD and D3(BJ) (100 atoms): 390 s on 8 vCPUs (AMD EPYC).", "searches for saddles and their ends with a learned potential, and not DFT (100 atoms): 41 s on one shared H100.", "single points on a second search's paths with the learned potential PET-MAD and D3(BJ) (100 atoms): 114 s on 4 vCPUs (AMD EPYC).", "r²SCAN+rVV10 relaxation in VASP, with the learned potential PET-MAD choosing the steps, 9 runs (96 to 100 atoms): 1,013 to 3,008 s each on 32 vCPUs (AMD EPYC, Intel Xeon).", "r²SCAN+rVV10 single point in VASP, after a rough start in RPBE, 13 runs (96 to 100 atoms): 2,072 to 7,204 s each on 32 vCPUs (AMD EPYC, Intel Xeon).", "r²SCAN+rVV10 relaxation of a molecule in VASP, with the learned potential PET-MAD choosing the steps (4 atoms): 225 s on 8 vCPUs (Intel Xeon).", "r²SCAN+rVV10 single point of a molecule in VASP, after a rough start in RPBE (4 atoms): 160 s on 8 vCPUs (AMD EPYC).", "r²SCAN+rVV10 search for saddles and their ends in VASP, with the learned potential PET-MAD choosing the steps, 2 runs (100 atoms): 20,513 to 34,822 s each on 32 vCPUs (AMD EPYC, Intel Xeon).", "rev-vdW-DF2 single point of a molecule in VASP, after a rough start in RPBE (4 atoms): 90 s on 8 vCPUs (AMD EPYC).", "RPBE single point of a molecule in VASP, after a rough start in RPBE (4 atoms): 54 s on 8 vCPUs (AMD EPYC).", "HSE06-D3(BJ) single point of a molecule in VASP, after a rough start in RPBE (4 atoms): 32 s on 8 vCPUs (AMD EPYC).", "rev-vdW-DF2 single point in VASP, after a rough start in RPBE (96 atoms): 1,150 s on 16 vCPUs (Intel Xeon).", "RPBE single point in VASP, after a rough start in RPBE (96 atoms): 627 s on 16 vCPUs (Intel Xeon).", "HSE06-D3(BJ) single point in VASP, after a rough start in RPBE, 2 runs (96 to 100 atoms): 4,339 to 14,614 s each on 32 vCPUs (AMD EPYC).", "rev-vdW-DF2 single point in VASP, after a rough start in RPBE (100 atoms): 1,111 s on 32 vCPUs (AMD EPYC).", "RPBE single point in VASP, after a rough start in RPBE (100 atoms): 896 s on 32 vCPUs (Intel Xeon).", "r²SCAN+rVV10 force constants by finite differences in VASP, 2 runs (96 to 100 atoms): 7,916 to 22,632 s each on 32 vCPUs (AMD EPYC).", "r²SCAN+rVV10 force constants by finite differences in VASP (4 atoms): 661 s on 8 vCPUs (AMD EPYC)."]}